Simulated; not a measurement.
{"formula": "Hf3V8Sn", "space_group": "P3m1", "property": "orbital make-up of the electronic states", "method": {"name": "r²SCAN, with Löwdin's projections of the states", "program": "our DFT code", "known_error": "In our tests on 61 crystals, our DFT code and VASP agreed within 0.05 eV on a centre and 1 point on a share nine times in ten, but another choice of orbitals often changes a share by 10 to 60% of itself, and typically moves a centre by 0.1 eV, or by 0.3 for an early metal's d and 0.7 for a metal's p."}, "notes": ["Our DFT code projects the states on free atoms' orbitals, made orthogonal by Löwdin's method, and our own script averages over energy, so counts and shares are approximate.", "A shell's centre is the mean energy of the middle 80% of its filled states, over all its element's atoms, and its marks are the means around their 10% and 90% points. Its count includes its share of the bonds, so a formally empty shell has one too.", "Energies are from the Fermi level, and states are counted down to −17 eV. A shell may have gaps between its marks, so its centre is a mean and needn't be a level. Weight in a distant band can pull a mark far out, and the centre too.", "Densities of states are of both spins, and are converged to about 5%, except beside narrow peaks and in dips. Those at the Fermi level are averaged over about 0.1 eV, so beside a steep edge they take in its tail.", "The rest of the states lies in shells that aren't named, such as most elements' outer s, or in no orbital, as between the atoms. Most metals' empty p shells aren't projected on, so their neighbours' counts and shares take in part of that weight.", "These states are calculated without spin–orbit coupling, which would split Hf 5d and Sn 5p.", "The remaining notes are on the crystal's structure and ground state.", "r²SCAN can give a metal moments that are too large, or that the real one lacks, and can choose the wrong order."], "caution": "The crystal's structure or ground state is in some doubt; see the notes after the results.", "structure": {"cell": {"a": 5.212, "c": 8.39}, "sites": [["Hf", "1a", 0, 0, 0], ["Hf", "1a", 0, 0, 0.3715], ["Hf", "1b", "1/3", "2/3", 0.4939], ["V", "1c", "2/3", "1/3", 0.4388], ["V", "1c", "2/3", "1/3", 0.9382], ["V", "3d", 0.5006, 0.4994, 0.1825], ["V", "3d", 0.8355, 0.1645, 0.6806], ["Sn", "1b", "1/3", "2/3", 0.8695]], "relaxed_in": "r²SCAN", "starting_structure": "a calculated one from the Alexandria database"}, "values": {"filled_shells": {"Hf 5d": {"electrons_per_atom": 3.1, "centre_eV": -1.54, "lower_mark_eV": -3.5, "upper_mark_eV": -0.3}, "V 3d": {"electrons_per_atom": 4.0, "centre_eV": -1.35, "lower_mark_eV": -3.0, "upper_mark_eV": -0.4}, "Sn 5s": {"electrons_per_atom": 1.3, "centre_eV": -8.48, "lower_mark_eV": -9.1, "upper_mark_eV": -5.0}, "Sn 5p": {"electrons_per_atom": 3.2, "centre_eV": -3.53, "lower_mark_eV": -5.3, "upper_mark_eV": -1.3}}, "states_at_the_fermi_level_per_eV_per_atom": 1.02, "mean_states_per_eV_per_atom_in_ranges_from_the_fermi_level": {"−1.5 to 0 eV": 1.55, "−0.3 to 0 eV": 1.08, "0 to 0.3 eV": 1.25, "0 to 1.5 eV": 0.87}, "shares_at_the_fermi_level_percent": {"V 3d": 65, "Hf 5d": 21, "Sn 5p": 1, "the rest": 13}, "states_at_the_fermi_level_per_eV_per_atom_of_its_element": {"Hf 5d": 0.87, "V 3d": 0.98, "Sn 5s": 0.023, "Sn 5p": 0.16}}, "ground_state": {"method": "r²SCAN", "program": "our DFT code", "energy_above_hull_meV_per_atom": 89, "magnetic_order": "antiferromagnetic"}, "notes_on_the_results": {"notes": ["Within 1.5 eV of the Fermi level the density of states, per eV and atom and averaged over about 0.1 eV, is highest (1.96) at −1.00 eV. It stays above half of that from −1.63 to +0.42 eV, which reaches beyond those 1.5 eV. Within 1.5 eV of the Fermi level it is lowest (0.52) at +0.85 eV.", "The remaining notes are on the crystal's structure and ground state.", "In its magnetic order, a distortion strains the crystal by up to 0.3% and shifts atoms by up to 0.03 Å, which is averaged out in the structure that is given."]}, "run_times": {"this_property": ["Our DFT code, r²SCAN single point with density of states (24 atoms, 140 k-points, 832-point k-mesh for the density of states, spin-polarised): 7.7 min on 16 vCPUs (AMD EPYC)."]}}